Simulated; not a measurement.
{"formula": "LuV2Al20", "space_group": "Fd-3m", "property": "optical response and colour of a metal", "method": {"name": "r²SCAN", "program": "dft", "known_error": "In our tests on 21 metals, its reflectance near 633 nm missed the measured one by 4 percentage points in the median, but by 19 to 28 in copper, TiN and AuAl₂, and in an earlier test by 38 in VN."}, "notes": ["The spectrum is that of independent particles, without local fields or spin–orbit coupling. The free electrons' damping isn't calculated, but taken as 0.1 eV. The transitions between bands are smeared by 0.1 eV, and their lifetimes, which would smooth peaks and dips, are left out.", "A reflectance is a flat surface's at normal incidence, and the colour is that of its mirror reflection in daylight. They and ε are means over polarisations. The film is free-standing and has that mean ε, and the sunlight is AM1.5G. The sphere is far smaller than the wavelength, and a value for a range is a mean over photon energy. The dip is the lowest clear local minimum from 390 to 750 nm, and its place is only rough.", "The lowest plasmon is taken as the first energy at which ε₁ rises through zero with an ε₂ under 2, or under 5 if that zero is sharp. The strongest peak of energy loss can lie far higher. Over 8 eV ε₁ often grazes zero, so the plasmon can be many eV wide, and another zero could have counted. Its energy hasn't been tested against measurement."], "structure": {"origin_choice": 2, "cell": {"a": 14.358}, "sites": [["Lu", "8a", 0.125, 0.125, 0.125], ["V", "16d", 0.5, 0.5, 0.5], ["Al", "16c", 0, 0, 0], ["Al", "48f", 0.4865, 0.125, 0.125], ["Al", "96g", 0.0592, 0.0592, 0.3249]], "relaxed_in": "r²SCAN", "starting_structure": "a measured one from the Crystallography Open Database"}, "values": {"unscreened_plasma_energy_of_free_electrons_eV": 2.77, "lowest_plasmon_eV": 16.48, "interband_onset_eV": null, "reflectance_percent": {"450 nm": 65, "550 nm": 67, "633 nm": 69, "650 nm": 69}, "permittivity_at_633_nm": {"ε1": -13, "ε2": 31}, "dip_in_reflectance": {"wavelength_nm": 400, "reflectance_percent": 64}, "interband_ε2": {"0.5 eV": 151, "0.75 eV": 124, "1 eV": 96, "1.25 eV": 62, "1.5 eV": 46, "2 eV": 30, "3 eV": 22, "5 eV": 7.4}, "plasmonic_quality_−ε1/ε2_at_633_nm": 0.42, "colour_CIELAB": {"L*": 85, "a*": 0, "b*": 2, "C*": 2}, "sunlight_absorbed_by_an_opaque_piece_percent": 28, "daylight_through_a_10_nm_film_percent": 13, "absorption_of_a_small_sphere_in_water_um2_per_um3": {"400 to 700 nm": 9.5, "700 to 1350 nm": 2.4}, "mean_interband_ε2_from_800_to_2500_nm": 92}, "ground_state": {"method": "r²SCAN", "program": "dft", "energy_above_hull_meV_per_atom": 0, "magnetic_order": "none"}, "notes_on_the_results": {"notes": ["The mean ε₁ first rises through zero at 0.45 eV, but with an ε₂ of 166 that is too damped to count as a plasmon. The lowest zero that is sharp, or has little loss, is the plasmon at 16.48 eV.", "The mean ε₂ of the transitions between bands is already over 1 at 0.3 eV, the lowest energy that is looked at, so no onset is given. A clear window, in which it stays under 1 just above the plasmon, is looked for only where the plasmon lies under 5 eV.", "The absorption of a small sphere of it in water has no strong, clear peak between 0.5 and 5 eV, but rises to 41 μm² per μm³ by 5 eV. The sphere's plasmon needs ε₁ near −3.5 and a small ε₂."]}, "run_times": {"this_property": ["r²SCAN single point with independent-particle optics (46 atoms, 5×5×5 k-mesh, 362 bands, k·p interpolation between the k-points): 68 s on 16 vCPUs (AMD EPYC)."]}}